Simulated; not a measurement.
{"material": "amorphous Sc₂O₃", "defect": "Nb in place of Sc", "method": "These results are calculated by density functional theory, in the hybrid HSE06 unless a key names another functional. The film is modelled by 6 periodic cells, with no surface, which were chosen from 11 for a low energy and a wide gap. First the learned potential PET-MAD-S 1.6 quenched them from the melt at about 300 K/ps, with springs to keep hot anions from pairing. r²SCAN then aged each by keeping whichever of over 100 local disturbances lowered it, and r²SCAN+rVV10 relaxed it to zero stress. Plain r²SCAN then relaxed its atoms once more. Each site is a random Sc atom of a cell. The film only relaxes about the defect, and isn't melted or annealed with it, so an impurity that was there during growth may be bonded otherwise. Our plane-wave PAW DFT code relaxed each charge at fixed volume and spin, first in r²SCAN (500 eV) from distorted starts and from the neighbouring charges' structures, and then in HSE06 (450 eV) from the best of those, at Γ. Spin–orbit coupling and zero-point motion are left out. Charged cells have Kumagai and Oba's correction, and vertical levels that of Gake et al., both in our own code, with the film's dielectric constants from perturbation theory in r²SCAN, at Γ in one to three of its cells.", "known_error": "In our tests, mostly on vacancies, H and main-group guests in oxides and nitrides, a site's thermodynamic level in HSE06 moved by 0.05 eV in VASP at the same structures (root mean square), by 0.2 in a cell four times as large, and by 0.2 with 60% more starts, which moved a mean of six sites by 0.1. Most hardly moved, and a few by 1 eV or more. Those starts moved HSE06's vertical levels by 0.4 eV, and formation energies in both HSE06 and r²SCAN by 0.2, apart from two sites in Si₃N₄. Where we compared them, HSE06's gaps of such cells lay from about 1.5 eV under measured ones (SiO₂ and AlN) to about 1 over (Nb₂O₅), so whether a level near an edge is in a real film's gap isn't settled.", "check_against_measurements": "In HSE06, eleven vertical levels in amorphous oxides were 0.9 eV from measured absorption, photoemission and detrapping energies (root mean square), which misses our bar of 0.6, though an absorption also has the attraction that these leave out. The error in a change was 1.2 eV, against 2.1 for predicting none. HSE06's thermodynamic levels in two silicate glasses failed against redox potentials in melts: under 80% of pairs were in order, and changes were worse than predicting none. A melt compensates each charge and these cells don't, and the errors follow the defect's charge, by about 1 eV for each unit.", "definitions": "A level is the Fermi level at which two relaxed charges are equal in energy, whatever barrier lies between them. A vertical level keeps the atoms of its first charge, and has no attraction between electron and hole. Each method's edges are its own highest filled and lowest empty levels of the same cell with nothing added. They can be tail states, and they and the film's own traps can lie on the miscoordinated atoms that a fast quench leaves. U is the level at which a charge gains an electron less that at which it loses one. It is given only at sites where every carrier is on or beside the defect, and the spin on the Nb changes in both steps with no bond between anions made or broken, so its mean needn't be the difference of the mean levels. A carrier counts as spread if under about half of it lies in a sphere of 15 atoms' volume. So small a cell can't hold a shallow, hydrogen-like state. A state with no unpaired electron is spin-restricted. Each method has its own state of each charge, which is the lowest that it found, except that one with a spread carrier has to be 0.7 eV lower to count, and one with a carrier trapped elsewhere 0.5 eV. Charges that weren't tried can be lower, as the film itself can trap further carriers. A bond is any contact within 0.45 Å of the covalent radii's sum that no third atom bridges at over 80°. Formation energies have the Fermi level at the method's own valence edge, and exchange atoms with bcc Nb and hcp Sc. They leave out what the glass itself gained, where undoing the defect shows a gain. If the Nb held all the change, its formal valence would be the charge plus 3. An atom's spin or share is that in its Voronoi cell.", "charges_tried": ["+2", "+1", "0", "−1"], "site": "3 of 6", "place_angstrom": [1.43, 8.18, 3.07], "bonds_of_the_Sc_that_was_there_in_r2scan": "O at 2.08, O at 2.11, O at 2.11, O at 2.12, O at 2.21, O at 2.22 Å", "the_host_cells_atoms_by_number_of_bonds_in_r2scan": {"O": {"3": 7, "4": 50, "5": 6}, "Sc": {"5": 7, "6": 29, "7": 6}}, "structure_before_relaxing_made_from_the_r2scan_host": {"lattice_angstrom": [[10.972, 0.239, -0.041], [0.236, 10.695, 0.01], [-0.048, 0.009, 10.808]], "positions_angstrom": {"O1": [4.18, 3.76, 8.28], "O2": [5.96, 6.38, 5.42], "O3": [0.23, 6.99, 4.33], "O4": [0.62, 2.57, 6.99], "O5": [9.85, 4.39, 8.11], "O6": [0.27, 7.98, 7.55], "O7": [0.22, 4.17, 4.36], "O8": [7.71, 6.17, 3.17], "O9": [1.71, 3.65, 9.35], "O10": [9.76, 1.34, 1.84], "O11": [8.09, -0.69, 7.94], "O12": [7.61, 0.47, 4.57], "O13": [7.88, 9.4, 2.67], "O14": [1.5, 1.31, 2.19], "O15": [1.94, 10.64, 6.9], "O16": [4.22, 0.92, 4.02], "O17": [9.3, 4.05, 2.15], "O18": [-0.25, 9.26, 2.39], "O19": [7.07, 4.14, 0.46], "O20": [6.58, 1.28, 6.84], "O21": [6.93, 5.18, 7.94], "O22": [2.82, 6.62, 3.83], "O23": [0.93, 1.33, 10.35], "O24": [1.37, 5.54, 7.01], "O25": [4.03, 7.01, 0.28], "O26": [11.72, 9.63, -0.66], "O27": [4.0, 6.42, 8.24], "O28": [6.54, 8.11, 7.61], "O29": [1.69, 6.77, 1.56], "O30": [8.19, 8.28, 5.46], "O31": [10.54, 9.99, 5.22], "O32": [5.22, 7.27, 2.76], "O33": [5.82, 3.65, 5.78], "O34": [2.28, 9.43, 1.46], "O35": [6.67, 1.41, 1.3], "O36": [9.64, 6.09, 6.08], "O37": [5.17, 10.01, 1.73], "O38": [3.79, 4.3, 0.58], "O39": [10.69, 11.37, 8.3], "O40": [10.3, 1.82, 4.45], "O41": [3.21, 4.38, 5.56], "O42": [4.7, 4.45, 3.07], "O43": [3.5, 8.24, 6.4], "O44": [3.96, 1.74, 12.04], "O45": [5.71, 9.26, 9.97], "O46": [1.3, 6.37, 9.72], "O47": [8.92, 2.56, 9.82], "O48": [8.96, 7.36, 8.43], "O49": [3.56, 0.89, 9.41], "O50": [3.49, 1.9, 6.35], "O51": [9.5, 5.49, 10.38], "O52": [1.06, 3.85, 1.47], "O53": [8.34, 4.19, 4.85], "O54": [7.43, 7.45, 0.47], "O55": [6.28, 1.52, 9.4], "O56": [2.64, -1.31, 4.02], "O57": [9.92, 6.72, 1.88], "O58": [9.0, 9.52, 10.46], "O59": [2.86, 8.79, 9.02], "O60": [5.72, 9.3, 4.69], "O61": [5.0, 10.31, 7.2], "O62": [8.97, 2.26, 6.78], "O63": [6.28, 2.6, 3.51], "Sc64": [11.25, 5.75, 11.49], "Sc65": [3.24, 5.11, 9.64], "Sc66": [3.38, 10.79, 2.51], "Sc67": [5.12, 5.11, 7.04], "Sc68": [10.87, 2.71, 8.92], "Sc69": [2.15, 8.03, 10.79], "Sc70": [5.54, 8.17, 0.94], "Sc71": [7.47, 2.34, 5.36], "Sc72": [6.38, 11.13, 3.12], "Sc73": [3.35, -0.17, 5.74], "Sc74": [2.03, 10.66, 8.92], "Sc75": [9.13, 8.59, 1.39], "Sc76": [4.24, 7.82, 4.6], "Sc77": [8.17, 4.42, 9.31], "Sc78": [-0.04, 2.64, 2.84], "Sc79": [10.2, 9.48, 8.8], "Sc80": [10.64, 6.22, 8.31], "Sc81": [-0.76, 7.9, 5.8], "Sc82": [5.21, 0.51, -0.06], "Sc83": [6.48, 4.84, 4.14], "Sc84": [7.56, 8.52, 9.39], "Sc85": [4.33, 2.88, 4.68], "Sc86": [2.22, 7.37, 7.64], "Sc87": [1.61, 5.48, 4.97], "Sc88": [9.98, 3.91, 6.11], "Sc89": [9.64, 5.66, 3.78], "Sc90": [8.02, 1.26, 8.33], "Sc91": [7.74, 6.69, 6.81], "Sc92": [9.41, 0.14, 3.63], "Sc93": [11.11, 11.64, 6.27], "Sc94": [8.35, 2.48, 0.98], "Sc95": [6.69, -0.76, 6.32], "Sc96": [8.23, 5.66, 1.2], "Sc97": [5.38, 3.2, 1.54], "Sc98": [2.4, 3.46, 7.21], "Sc99": [3.68, 5.93, 2.04], "Sc100": [4.72, 8.59, 8.21], "Sc101": [2.25, 2.61, 11.27], "Sc102": [7.01, 8.0, 3.85], "Sc103": [4.85, 1.64, 7.94], "Sc104": [0.61, 10.67, 1.03], "Nb105": [1.43, 8.18, 3.07]}}, "gap_in_hse06_ev": 5.31, "gap_in_r2scan_ev": 3.99, "levels": [{"charges": "+2/+1", "above_valence_edge_in_hse06_ev": 3.42, "below_conduction_edge_in_hse06_ev": 1.89, "above_valence_edge_in_r2scan_ev": 2.73}, {"charges": "+1/0", "above_valence_edge_in_hse06_ev": 4.02, "below_conduction_edge_in_hse06_ev": 1.29, "above_valence_edge_in_r2scan_ev": 3.23}, {"charges": "0/−1", "above_valence_edge_in_hse06_ev": 4.71, "below_conduction_edge_in_hse06_ev": 0.6, "above_valence_edge_in_r2scan_ev": 3.77, "notes_on_hse06": ["Here a carrier lies mainly on the film's atoms beyond the defect's first neighbours at charge −1, in a trap that the film has anyway or that the defect made."]}], "vertical_levels": [{"from_charge": "+2", "to_charge": "+1", "above_valence_edge_in_hse06_ev": 4.46, "below_conduction_edge_in_hse06_ev": 0.85}, {"from_charge": "+1", "to_charge": "+2", "above_valence_edge_in_hse06_ev": 2.35, "below_conduction_edge_in_hse06_ev": 2.96}, {"from_charge": "+1", "to_charge": "0", "above_valence_edge_in_hse06_ev": 5.11, "below_conduction_edge_in_hse06_ev": 0.2}, {"from_charge": "0", "to_charge": "+1", "above_valence_edge_in_hse06_ev": 2.9, "below_conduction_edge_in_hse06_ev": 2.41}], "u_by_charge_in_hse06_ev": {"+1": 0.6}, "states_in_hse06": [{"charge": "+2", "unpaired_electrons": 0, "lowest_of_the_charges_tried_at_fermi_levels": "below 3.42 eV", "formation_energy_in_r2scan_ev": -1.87, "correction_included_in_hse06_ev": 0.5, "bonds_of_the_added_Nb": "O at 1.89, O at 1.95, O at 1.95, O at 1.99, O at 2.10, O at 2.16 Å", "unpaired_electrons_tried_in_either_method": [0], "starts": {"HSE06": 1, "r²SCAN": 7}, "largest_force_ev_per_angstrom": 0.023, "relaxed_positions_of_atoms_that_moved_over_0.15_angstrom": {"O3": [0.38, 7.21, 4.33], "O18": [-0.14, 9.19, 2.48], "O41": [3.06, 4.27, 5.42], "O56": [2.47, -1.39, 3.98], "Sc76": [4.36, 7.69, 4.67], "Sc89": [9.51, 5.55, 3.78]}}, {"charge": "+1", "unpaired_electrons": 1, "carriers": "on or beside the defect", "lowest_of_the_charges_tried_at_fermi_levels": "above 3.42 eV and below 4.02 eV", "formation_energy_in_r2scan_ev": 0.86, "correction_included_in_hse06_ev": 0.16, "bonds_of_the_added_Nb": "O at 1.93, O at 2.03, O at 2.06, O at 2.09, O at 2.19, O at 2.19 Å", "atoms_with_most_spin": [{"atom": "Nb105", "spin": 0.76}], "unpaired_electrons_tried_in_either_method": [1], "starts": {"HSE06": 2, "r²SCAN": 7}, "largest_force_ev_per_angstrom": 0.016, "relaxed_positions_of_atoms_that_moved_over_0.15_angstrom": {"O41": [3.09, 4.27, 5.46], "O56": [2.48, -1.3, 4.02], "Sc76": [4.36, 7.69, 4.67]}}, {"charge": "0", "unpaired_electrons": 2, "carriers": "on or beside the defect", "lowest_of_the_charges_tried_at_fermi_levels": "above 4.02 eV and below 4.71 eV", "formation_energy_in_r2scan_ev": 4.09, "bonds_of_the_added_Nb": "O at 2.10, O at 2.11, O at 2.14, O at 2.15, O at 2.25, O at 2.26 Å", "atoms_with_most_spin": [{"atom": "Nb105", "spin": 1.47}], "unpaired_electrons_tried_in_either_method": [0, 2], "starts": {"HSE06": 1, "r²SCAN": 12}, "largest_force_ev_per_angstrom": 0.027, "relaxed_positions_of_atoms_that_moved_over_0.15_angstrom": {"O41": [3.01, 4.19, 5.37]}}, {"charge": "−1", "unpaired_electrons": 1, "carriers": "some trapped elsewhere in the film", "lowest_of_the_charges_tried_at_fermi_levels": "above 4.71 eV", "formation_energy_in_r2scan_ev": 7.86, "correction_included_in_hse06_ev": 0.01, "bonds_of_the_added_Nb": "O at 2.10, O at 2.12, O at 2.14, O at 2.14, O at 2.24, O at 2.28 Å", "atoms_with_most_spin": [{"atom": "Nb105", "spin": 1.44}, {"atom": "Sc86", "spin": -0.29, "from_the_added_atom_angstrom": 4.5, "bonds": "O at 2.02, O at 2.05, O at 2.12, O at 2.14, O at 2.16, O at 2.75 Å"}, {"atom": "Sc87", "spin": -0.26, "from_the_added_atom_angstrom": 3.2, "bonds": "O at 2.02, O at 2.03, O at 2.09, O at 2.11, O at 2.18 Å"}], "other_minima": [{"uncorrected_energy_over_this_in_hse06_ev": 0.05, "unpaired_electrons": 3}, {"uncorrected_energy_over_this_in_hse06_ev": 0.14, "unpaired_electrons": 3}, {"uncorrected_energy_over_this_in_hse06_ev": 0.13, "unpaired_electrons": 1}], "unpaired_electrons_tried_in_either_method": [1, 3], "starts": {"HSE06": 6, "r²SCAN": 13}, "largest_force_ev_per_angstrom": 0.016, "relaxed_positions_of_atoms_that_moved_over_0.15_angstrom": {"O3": [0.09, 6.89, 4.16], "O43": [3.65, 8.36, 6.41], "Sc86": [2.22, 7.38, 7.45]}}]}